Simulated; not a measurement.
{"formula": "CaZrTeO6", "space_group": "P-31c", "property": "surface energy and band edges", "of": {"face": "(1 1 -2 4)", "termination": "O, with O at 0.12 Å and CaZrTeO2 at 0.31 Å beneath it as cut"}, "method": {"name": "r²SCAN on a slab, with HSE06 for the band edges that are marked so", "program": "dft", "known_error": "In our tests on ten faces, ionisation energies were on average 0.4 eV off in HSE06 and 0.8 in r²SCAN, and up to 1.1 and 1.7 too low (MgO), and seven faces' affinities 0.3 and 0.4 eV off on average, and up to 0.9 and 1.2; the surface energy is untested."}, "notes": ["The band edges are the crystal's own, and leave out the face's states in the gap.", "The cut breaks 5.9 Ca–O (2.41 Å), 2.9 Te–O (1.93 Å) and 2.9 Zr–O (2.11 Å) bonds per nm², for the two new faces together.", "The slab is bare and stoichiometric. A learned potential (PET-OMat) chose its cut and starting positions, from which r²SCAN relaxed it, with its middle held. A reconstruction may have been missed.", "The values leave out spin–orbit coupling.", "The remaining notes are on the crystal's structure and ground state.", "The crystal lies 43 meV per atom above another structure of this formula, one from our own calculations in space group Pna2_1.", "The gap in r²SCAN is typically 20 to 30% too narrow, by our tests."], "caution": "Some of these results are doubtful; see the notes after them.", "structure": {"cell": {"a": 5.378, "c": 9.818}, "sites": [["Ca", "2b", 0, 0, 0], ["Zr", "2c", "1/3", "2/3", 0.25], ["Te", "2d", "2/3", "1/3", 0.25], ["O", "12i", 0.0247, 0.3799, 0.6407]], "relaxed_in": "r²SCAN", "starting_structure": "a calculated one from the Alexandria database", "slab": {"atoms": 162, "thickness_A": 16.3, "surface_cell": {"a": 9.32, "b": 14.56, "gamma": 90.0}}}, "values": {"surface_energy_J_per_m2": 1.06, "ionisation_energy_eV": 7.23, "electron_affinity_eV": 3.4, "ionisation_energy_hse06_eV": 8.04, "electron_affinity_hse06_eV": 3.07, "gap_at_face_eV": 3.13, "filled_surface_states_above_valence_top_eV": 0.48, "empty_surface_states_below_conduction_bottom_eV": 0.22, "tensile_surface_stress_averaged_over_directions_N_per_m": 0.8, "outer_atoms_move_out_from_slab_middle_A": {"O": 0.22}}, "ground_state": {"method": "r²SCAN", "program": "dft", "energy_above_hull_meV_per_atom": 43, "magnetic_order": "none"}, "notes_on_the_results": {"notes": ["The surface stress isn't converged with thickness: a thinner slab gives 1.2 N/m."]}, "run_times": {"this_property": ["The learned potential PET-OMat, first guess at the structure, which DFT may not use (18 atoms): 12 s on 4 vCPUs (AMD EPYC).", "The learned potential PET-OMat, screening and relaxations of candidate slabs, 3 runs (at most 128 atoms): from 93 s (1 face) to 9.8 min (13 faces) on 16 vCPUs (Intel Xeon), summing to 14 min.", "r²SCAN relaxation in a fixed cell, 6 runs (cell with vacuum): from 50 s (72 atoms, 6 k-points, 6 steps) to 5.3 min (162 atoms, 4 k-points, 8 steps) on 16 vCPUs (Intel Xeon), summing to 13 min.", "r²SCAN single point, 11 runs: from 18 s (36 atoms, 36 k-points) to 2.6 min (108 atoms, 8 k-points, cell with vacuum) on 16 vCPUs (Intel Xeon), summing to 14 min.", "r²SCAN single point (18 atoms, 64 k-points): 22 s on 4 vCPUs (Intel Xeon).", "r²SCAN single point with band energies, 3 runs (cell with vacuum): from 2.3 min (108 atoms, 12 k-points, bands at 22 k-points) to 11 min (162 atoms, 6 k-points, bands at 12 k-points) on 16 vCPUs (Intel Xeon), summing to 17 min.", "r²SCAN single point with band energies, 2 runs (18 atoms, bands at 1 k-point): 10 s (32 k-points) and 12 s (48 k-points) on 4 vCPUs (Intel Xeon).", "HSE06 single point with band energies (18 atoms, 32 k-points, bands at 2 k-points): 28 s on 16 vCPUs (AMD EPYC).", "HSE06 single point, 3 runs (cell with vacuum): from 3.1 min (108 atoms, 2 k-points) to 4.8 min (72 atoms, 3 k-points) on 16 vCPUs (Intel Xeon), summing to 12 min.", "Together these used 19 vCPU-hours.", "These runs were for 3 cuts of its faces together."]}}